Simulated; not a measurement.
{"formula": "CaPt4In6", "space_group": "P-6m2", "property": "Bader charges", "method": {"name": "r²SCAN, with Bader's analysis of the density", "program": "our DFT code", "known_error": "In our tests on over 100 crystals, our DFT code's and VASP's mean charges of an element differed by 0.01 e in the median, and by about 0.3 e at most, in perchlorates, where our DFT code's match a calculation with all the electrons."}, "notes": ["Sites are numbered by element in the order of the structure's list, and are given only where an element's atoms differ by 0.05 e or more.", "A Bader charge is not an oxidation state: in a salt it's usually smaller, and in an alloy it also counts how the atoms share the space.", "Our own script averages the atoms' charges, and gives any maximum of the density on a bond between two like atoms of a non-metal or metalloid to those atoms.", "Electrons between the atoms, as in an electride, count as an atom's unless the density has a maximum there.", "The values leave out spin–orbit coupling."], "caution": "The crystal's structure or ground state is in some doubt; see the notes after the results.", "values": {"mean_charges_e": {"Ca": 1.47, "Pt": -1.25, "In": 0.59}, "charges_of_unlike_sites_e": {"Pt1": -1.44, "Pt2": -1.18, "In1": 0.69, "In2": 0.49}, "mean_basin_volumes_Å3": {"Ca": 15.4, "Pt": 25.0, "In": 18.9}}, "structure": {"cell": {"a": 7.833, "c": 4.309}, "sites": [["Ca", "1a", 0, 0, 0], ["Pt", "1c", "1/3", "2/3", 0], ["Pt", "3k", 0.7936, 0.2064, 0.5], ["In", "3j", 0.5334, 0.4666, 0], ["In", "3k", 0.1924, 0.8076, 0.5]], "relaxed_in": "r²SCAN", "starting_structure": "a guess, made by putting other elements into a known structure and scaling its cell"}, "ground_state": {"method": "r²SCAN", "program": "our DFT code", "energy_above_hull_meV_per_atom": 41, "magnetic_order": "none"}, "notes_on_the_results": {"notes": ["The remaining notes are on the crystal's structure and ground state.", "Another structure of this formula, one from Alexandria in space group I-42m, lies 16 meV per atom below the crystal."]}, "run_times": {"this_property": ["Our DFT code, r²SCAN single point with Bader charges (11 atoms, 588 k-points): 72 s on 4 vCPUs (Intel Xeon)."]}}